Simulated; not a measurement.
{"formula": "Mn(OH)Cl", "space_group": "Pnma", "property": "surface energy and band edges", "of": {"face": "(1 0 1)", "termination": "Cl, with Cl at 1.45 Å beneath it as cut"}, "method": {"name": "r²SCAN+U+rVV10 (U = 1.7 eV on Mn) on a slab, with HSE06 for the band edges that are marked so", "program": "dft", "known_error": "Magnets with a gap are untested, and on ten faces of other crystals ionisation energies were on average 0.8 eV too low in r²SCAN and 0.4 eV off in HSE06, and up to 1.7 and 1.1 too low. No slab in those tests had a U."}, "notes": ["The slab was started in the crystal's magnetic order, and no other was tried at the face.", "The band edges are the crystal's own, and leave out the face's states in the gap.", "Layers, chains or molecules can stay where the learned potential left them, with forces under the limit, so the outer atoms' moves are unsure.", "The moments are sizes, for each element's outermost atoms, however deep those lie. Each is within a sphere whose radius is about 0.4 of its atom's shortest bond, so a change in that bond at the face changes the value by that alone.", "The cut isn't flat, but goes round some atoms.", "The cut breaks 9.3 Mn–Cl (2.54 Å) bonds per nm², for the two new faces together.", "With a U, the d or f electrons at a face may have several states, and no other was sought.", "The slab is bare and stoichiometric. A learned potential (PET-OMat) chose its cut and starting positions, from which r²SCAN+U+rVV10 relaxed it, with its middle held. A reconstruction may have been missed.", "The remaining notes are on the crystal's structure and ground state.", "In our tests on oxides of divalent Mn or Ni, the gap in r²SCAN with a U was mostly too narrow, by up to 1.8 eV.", "r²SCAN+U+rVV10 can choose the wrong magnetic order, or give one to a crystal that really has none."], "caution": "Some of these results are doubtful; see the notes after them.", "structure": {"cell": {"a": 6.005, "b": 3.514, "c": 10.655}, "sites": [["Mn", "4c", 0.2246, 0.25, 0.0139], ["O", "4c", 0.4173, 0.25, 0.5929], ["H", "4c", 0.4296, 0.25, 0.6834], ["Cl", "4c", 0.0863, 0.25, 0.3616]], "relaxed_in": "r²SCAN+U+rVV10 (U = 1.7 eV on Mn)", "starting_structure": "a calculated one from the Open Quantum Materials Database", "slab": {"atoms": 96, "thickness_A": 15.7, "surface_cell": {"a": 7.03, "b": 12.73, "gamma": 106.1}}}, "values": {"surface_energy_J_per_m2": 0.52, "ionisation_energy_eV": 6.68, "electron_affinity_eV": 2.88, "ionisation_energy_hse06_eV": 7.29, "electron_affinity_hse06_eV": 2.56, "gap_at_face_eV": 3.27, "filled_surface_states_above_valence_top_eV": 0.53, "tensile_surface_stress_averaged_over_directions_N_per_m": 0.7, "outer_atoms_move_out_from_slab_middle_A": {"Cl": -0.73}, "moment_within_spheres_of_topmost_atoms_μB": {"Mn": 4.19}, "their_moment_within_spheres_in_the_crystal_μB": {"Mn": 4.2}}, "ground_state": {"method": "r²SCAN+U+rVV10", "program": "dft", "energy_above_hull_meV_per_atom": 0, "magnetic_order": "antiferromagnetic"}, "notes_on_the_results": {"notes": ["Relaxing moves Cl atoms by up to 2.6 Å, so the values are of a face that has rearranged, and may no longer end as it was cut.", "The surface stress isn't converged with thickness: a thinner slab gives 0.4 N/m.", "Another cut of this face gives 0.52 J/m²."]}, "run_times": {"this_property": ["The learned potential PET-OMat, first guess at the structure, which DFT may not use (32 atoms): 18 s on 4 vCPUs (Intel Xeon).", "The learned potential PET-OMat, screening and relaxations of candidate slabs, 4 runs: from 3.4 min (at most 96 atoms, 1 face) to 15 min (at most 200 atoms, 6 faces) on 16 vCPUs (AMD EPYC), summing to 27 min.", "r²SCAN+U+rVV10 relaxation in a fixed cell, 10 runs (spin-polarised, cell with vacuum): from 26 s (32 atoms, 9 k-points, 4 steps) to 2.4 min (96 atoms, 6 k-points, 8 steps) on 16 vCPUs (AMD EPYC), summing to 14 min.", "r²SCAN+U+rVV10 single point, 17 runs (spin-polarised): from 9 s (32 atoms, 24 k-points) to 61 s (96 atoms, 6 k-points, cell with vacuum) on 16 vCPUs (AMD EPYC), summing to 9.4 min.", "r²SCAN+U+rVV10 single point (32 atoms, 4 k-points, spin-polarised, cell with vacuum): 29 s on 4 vCPUs (AMD EPYC).", "r²SCAN+U+rVV10 single point with band energies, 7 runs (spin-polarised): from 6 s (32 atoms, 12 k-points, bands at 1 k-point) to 3.2 min (96 atoms, 6 k-points, bands at 17 k-points, cell with vacuum) on 16 vCPUs (AMD EPYC), summing to 12 min.", "HSE06 single point with band energies (32 atoms, 12 k-points, bands at 2 k-points, spin-polarised): 52 s on 16 vCPUs (AMD EPYC).", "HSE06 single point, 5 runs (spin-polarised, cell with vacuum): from 38 s (32 atoms, 4 k-points) to 3.4 min (64 atoms, 4 k-points) on 16 vCPUs (AMD EPYC), summing to 10 min.", "Together these used 20 vCPU-hours.", "These runs were for 5 cuts of its faces together."]}}